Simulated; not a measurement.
{"material": "amorphous Si₅₅Al₂₇B₁₁Ti₇ oxide", "nominal_atomic_percent": {"Al": 9.61, "B": 3.91, "O": 64.41, "Si": 19.57, "Ti": 2.49}, "how_its_cells_were_made": "The learned potential PET-MAD-S 1.6 cooled 6 melts of about 101 atoms (starting temperature 4200 to 4500 K) at 120 K/ps, with its pressure corrected to DFT's, to 45% of their starting temperature, and then to 300 K in a few ps. VASP, in r²SCAN+rVV10 without spin, then relaxed each glass's atoms and volume at 0 K. Springs kept the hot anions from pairing. So fast a quench leaves more disorder than a real glass has, and the composition may really crystallise or unmix.", "cell": "Number 2 of 6. One cell's values scatter about the glass's.", "atoms_in_the_cell": {"Al": 10, "B": 4, "O": 67, "Si": 20, "Ti": 3}, "structure": {"method": "A learned potential's quench, last relaxed in r²SCAN+rVV10 by our DFT code.", "cubic_cell_side_angstrom": 11.372, "positions_angstrom": {"Al": [[9.69, 9.11, 3.8], [6.26, 9.98, 1.58], [3.02, 6.28, 3.55], [10.06, 7.02, 10.74], [7.98, 9.38, 10.36], [3.29, 3.25, 7.0], [4.36, 0.91, 8.18], [2.17, 8.52, 2.57], [2.95, 10.0, 7.66], [9.93, 2.7, 5.0]], "B": [[3.04, 8.66, 5.47], [3.7, 1.55, 2.7], [2.63, 3.7, 2.14], [7.85, 2.96, 7.05]], "O": [[2.59, 9.82, 5.99], [2.19, 10.09, 2.0], [2.58, 8.11, 4.29], [2.31, 8.74, 8.6], [10.26, 6.13, 9.26], [5.63, 1.41, 9.23], [6.1, 8.18, 4.64], [9.17, 8.38, 2.3], [6.11, 6.24, 6.47], [6.77, 1.9, 4.04], [1.63, 3.33, 1.3], [8.76, 3.22, 6.1], [3.5, 7.39, 2.14], [8.39, 9.53, 4.87], [2.79, 10.74, 10.89], [9.93, 3.84, 8.57], [3.36, 4.87, 10.94], [8.48, 7.81, 11.22], [9.48, 1.61, 3.82], [7.98, 6.08, 1.83], [2.65, 0.28, 8.5], [6.96, 3.93, 7.47], [3.34, 2.84, 2.95], [6.05, 10.86, 5.29], [3.33, 1.02, 1.49], [11.3, 5.4, 6.8], [0.87, 7.39, 2.37], [9.15, 0.73, 1.45], [8.77, 3.68, 2.21], [0.95, 4.28, 10.01], [10.75, 10.42, 0.5], [3.12, 3.52, 8.67], [7.23, 10.8, 8.82], [0.37, 1.08, 1.75], [1.18, 5.83, 4.42], [10.37, 5.59, 2.99], [6.79, 9.01, 6.94], [6.49, 8.65, 9.54], [4.03, 7.97, 6.17], [4.68, 10.14, 1.03], [9.99, 5.45, 0.35], [9.48, 9.72, 9.65], [4.73, 10.41, 8.02], [10.58, 10.49, 3.18], [6.83, 6.07, 8.98], [10.68, 2.78, 0.06], [2.28, 6.05, 8.78], [6.6, 8.33, 1.63], [7.8, 1.72, 7.64], [4.5, 7.35, 8.84], [2.31, 4.26, 6.08], [2.94, 5.04, 2.23], [0.06, 3.47, 5.03], [4.41, 0.81, 3.61], [1.43, 1.56, 10.63], [10.67, 7.82, 4.49], [8.7, 5.87, 7.15], [6.95, 1.73, 1.2], [8.17, 1.33, 10.25], [6.73, 10.99, 2.87], [11.32, 8.19, 10.71], [7.4, 10.56, 0.21], [2.88, 7.49, 10.91], [0.51, 10.66, 9.54], [5.47, 6.65, 11.21], [4.15, 1.83, 6.76], [4.43, 6.0, 4.49]], "Si": [[0.73, 2.17, 0.62], [7.14, 5.54, 7.47], [2.91, 7.45, 9.28], [5.95, 0.49, 3.99], [10.6, 11.3, 1.83], [9.29, 5.15, 1.87], [1.79, 0.16, 9.93], [6.19, 9.71, 8.22], [8.01, 7.66, 1.5], [5.18, 7.06, 5.41], [3.26, 10.82, 1.06], [6.89, 9.43, 5.33], [5.81, 7.07, 9.71], [11.37, 6.75, 3.55], [10.9, 9.71, 10.43], [0.85, 4.72, 5.63], [7.91, 0.77, 0.37], [2.48, 4.65, 9.61], [7.18, 1.08, 8.98], [10.06, 5.33, 7.85]], "Ti": [[10.6, 4.16, 10.27], [3.78, 6.35, 0.6], [8.08, 2.05, 2.75]]}}, "density": {"method": "The volume that VASP's r²SCAN+rVV10 gave after the learned potential's quench.", "known_error": "It was 4% from the measured density (root mean square) in 45 oxide glasses and dense films.", "g_per_cm3": 2.36}, "thermal_conductivity": {"method": "Calculated by the harmonic theory of Allen and Feldman, in r²SCAN+rVV10 without spin, by our plane-wave PAW DFT code. That relaxed the cell's atoms again at its volume, to 0.003 eV/Å, and found its force constants by perturbation theory, at 500 eV and Γ. They were interpolated to 4×4×4 wavevectors, with the long-ranged forces of the Born charges. A mode's diffusivity sums its couplings to the others by the heat flux, and we gave that sum's delta function a Gaussian's standard deviation of 1.4 meV, which is four spacings of the lower half of the modes. The modes have Bose–Einstein statistics, and the structure is frozen at every temperature. Anharmonicity, the long free paths of sound waves, any electrons' heat and a film's interfaces are left out.", "known_error": "It usually reads low, and it failed its check on films. For about 55 bulk oxide glasses at room temperature, it gave a median 0.8 of the measured value, and 0.65 to 1.1 for eight in ten. About a quarter of those were measured as diffusivities, which we multiplied by our own heat capacities. For 19 oxide and nitride films the median was 0.8 too, but that range was 0.5 to 1.6, and it predicted the changes between one laboratory's films no better than assuming none. In–Zn and In–Ga–Zn oxides read 0.45 to 0.75, and no oxide of Hf or Zr could be checked. Other temperatures are nearly unchecked, and the cold values can be much lower still, as Si₃N₄'s was at 100 K.", "at_300_k_w_per_m_k": 0.766, "along_x_y_and_z_at_300_k_w_per_m_k": [0.753, 0.83, 0.713], "by_temperature_w_per_m_k": {"100 K": 0.375, "150 K": 0.525, "200 K": 0.63, "250 K": 0.707, "300 K": 0.766, "400 K": 0.846, "500 K": 0.897, "600 K": 0.931}}, "dielectric_response": {"method": "Perturbation theory in r²SCAN+rVV10 by our DFT code, on a shifted 2×2×2 mesh, with the ions' part from the harmonic modes at Γ. One soft mode can dominate that part in a cell.", "known_error": "These weren't themselves checked against measurements. In 356 oxide cells both constants were a median 2% above those of a method in VASP, whose static constant erred by about 25% against measured oxides. That one was 1.6 to 1.8 times too high for five of nine films with much La or Zr, and only 0.4 to 0.6 of the four highest measured constants, those of Nb₂O₅, SrTa₂O₆, LaLuO₃ and a bismuth borate.", "electronic_dielectric_constant": 2.38, "static_dielectric_constant": 4.98, "mean_born_charges_e": {"Al": 2.67, "B": 2.28, "O": -1.66, "Si": 3.21, "Ti": 3.69}}, "run_times": ["r²SCAN+rVV10 relaxation, perturbation theory with a field and Allen–Feldman sums in our DFT code (104 atoms): 496 s on 16 vCPUs (AMD EPYC)."]}